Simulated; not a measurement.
{"formula": "Sr3In2Ga4", "space_group": "C2/m", "property": "optical response and colour of a metal", "method": {"name": "r²SCAN", "program": "dft", "known_error": "In our tests on 21 metals, its reflectance near 633 nm missed the measured one by 4 percentage points in the median, but by 19 to 28 in copper, TiN and AuAl₂, and in an earlier test by 38 in VN."}, "notes": ["The spectrum is that of independent particles, without local fields or spin–orbit coupling. The free electrons' damping isn't calculated, but taken as 0.1 eV. The transitions between bands are smeared by 0.1 eV, and their lifetimes, which would smooth peaks and dips, are left out.", "A reflectance is a flat surface's at normal incidence, and the colour is that of its mirror reflection in daylight. They and ε are means over polarisations. The film is free-standing and has that mean ε, and the sunlight is AM1.5G. The sphere is far smaller than the wavelength, and a value for a range is a mean over photon energy. The dip is the lowest clear local minimum from 390 to 750 nm, and its place is only rough.", "The lowest plasmon is taken as the first energy at which ε₁ rises through zero with an ε₂ under 2, or under 5 if that zero is sharp. The strongest peak of energy loss can lie far higher. Over 8 eV ε₁ often grazes zero, so the plasmon can be many eV wide, and another zero could have counted. Its energy hasn't been tested against measurement."], "structure": {"cell": {"a": 12.423, "b": 4.468, "c": 9.175, "beta": 97.14}, "sites": [["Sr", "2a", 0, 0, 0], ["Sr", "4i", 0.3348, 0, 0.3302], ["In", "4i", 0.387, 0, 0.723], ["Ga", "4i", 0.0536, 0, 0.397], ["Ga", "4i", 0.2755, 0, 0.9523]], "relaxed_in": "r²SCAN", "starting_structure": "a calculated one from the Alexandria database"}, "values": {"unscreened_plasma_energy_of_free_electrons_eV": 3.67, "least_unscreened_plasma_energy_over_polarisations_eV": 2.76, "polarisation_of_plasmon_and_onset": "in the direction in which the crystal conducts best", "lowest_plasmon_eV": 11.27, "interband_onset_eV": null, "reflectance_percent": {"450 nm": 42, "550 nm": 41, "633 nm": 53, "650 nm": 53}, "permittivity_at_633_nm": {"ε1": -2.8, "ε2": 17}, "dip_in_reflectance": {"wavelength_nm": 510, "reflectance_percent": 36}, "interband_ε2": {"0.5 eV": 23, "0.75 eV": 21, "1 eV": 15, "1.25 eV": 9.6, "1.5 eV": 17, "2 eV": 15, "3 eV": 14, "5 eV": 5.5}, "plasmonic_quality_−ε1/ε2_at_633_nm": 0.17, "colour_CIELAB": {"L*": 72, "a*": 11, "b*": 3, "C*": 12}, "sunlight_absorbed_by_an_opaque_piece_percent": 52, "daylight_through_a_10_nm_film_percent": 38, "width_of_hyperbolic_range_eV": 0.0, "absorption_of_a_small_sphere_in_water_um2_per_um3": {"400 to 700 nm": 15, "700 to 1350 nm": 5.1}, "mean_interband_ε2_from_800_to_2500_nm": 16}, "ground_state": {"method": "r²SCAN", "program": "dft", "energy_above_hull_meV_per_atom": 51, "magnetic_order": "none"}, "notes_on_the_results": {"notes": ["The free electrons' plasma energy is 3.67 eV (4.2 along b, 3.9 at 33° from c and 2.8 at 40° from a). The plasmon is given for light polarised in the direction in which the crystal conducts best. That polarisation's ε₁ first rises through zero at 1.19 eV, but with an ε₂ of 19 that is too damped to count as a plasmon. The lowest zero that is sharp, or has little loss, is the plasmon at 11.27 eV.", "Up to 8 eV, the mean ε₂ of the transitions between bands has local peaks of 22 at 1.7 eV and 14 at 3.0 eV. For light polarised in the direction in which the crystal conducts best, the ε₂ of the transitions between bands is already over 1 at 0.3 eV, the lowest energy that is looked at, so no onset is given. A clear window, in which it stays under 1 just above the plasmon, is looked for only where the plasmon lies under 5 eV.", "At 633 nm, by axis, ε is −7.8 + 18i along b, −5.9 + 21i at 32° from c and 5.2 + 11i at 39° from a. Depending on the polarisation, the reflectance runs from 38 to 62%, a contrast of 24 points.", "Between 0.5 and 5 eV, a small sphere of it in water absorbs with its most prominent peak at 0.78 eV, where its cross-section for each volume is 13 μm² per μm³ and ε is −3.3 + 2.4i for the polarisation that absorbs most. By 5 eV that cross-section has risen further, to 103. The sphere's plasmon needs ε₁ near −3.5 and a small ε₂.", "From 2.77 eV to 4.82 eV, ε₁ is negative for one polarisation and positive for another, and that is the widest of several such stretches. But to count as hyperbolic it has to be larger in size than ε₂ in both, and no such range is 0.05 eV wide. Within that stretch it comes nearest at 3.46 eV, where ε is −8.4 + 12i at 32° from c and 5.9 + 8.4i at 39° from a."]}, "run_times": {"this_property": ["r²SCAN single point with independent-particle optics (9 atoms, 240 k-points, 140 bands, k·p interpolation between the k-points): 2.9 min on 4 vCPUs (Intel Xeon)."]}}